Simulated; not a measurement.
{"formula": "DyRh3C", "space_group": "Pm-3m", "property": "Seebeck coefficient against doping and temperature", "of": {"carriers": "holes"}, "method": {"name": "Boltzmann equation at a constant relaxation time, on HSE06's bands without spin–orbit coupling, as our own script fitted them to its levels and r²SCAN's", "program": "Our DFT code and BoltzTraP2 26.3.1", "known_error": "In our tests on five undoped semimetals at 300 K, it had the wrong sign in two, and missed the measured coefficients by 8 to 79 μV/K, while it gave another, Fe₂VAl, a false gap of about 1 eV. In later tests with our DFT code on ScAs and WSi₂, whose bands overlap by over 1 eV, it had the right signs, and missed their small coefficients by up to 7 μV/K. Our only test on a doped crystal whose bands overlap by over 0.1 eV in r²SCAN was Cu₃SbSe₄, which is really a semiconductor, and there it missed measured coefficients by up to 370 μV/K. Those tests were with spin–orbit coupling."}, "notes": ["Each mass is that of one parabolic band with as many holes and the same conductivity or Seebeck coefficient. Those are of the holes alone, and count the undoped crystal's own among them.", "While one sign of carrier conducts, the coefficient depends on how the relaxation time changes with energy, and not on its length. The second set of values has scattering in proportion to the density of states, which in doped crystals missed measurements by more, nearly always falling short, and sometimes had the wrong sign. Among undoped semimetals it had the measured sign in CoSi, NbP, NbAs, TaAs and ScAs, but on r²SCAN's bands not in Fe₂VAl.", "Doping only moves the Fermi level in the static crystal's bands, which is crude at 10²¹ per cm³. Phonon drag and polarons are left out, and whether the crystal can be so doped or so heated isn't calculated.", "The remaining notes are on the crystal's structure and ground state.", "Dy is calculated as trivalent, with its 4f electrons held in the core, so their moment and levels are left out. Its PAW file is pslibrary's, regenerated with an added f projector that was set by agreement with VASP."], "caution": "Some of these results are doubtful; see the notes after them.", "structure": {"cell": {"a": 4.143}, "sites": [["Dy", "1a", 0, 0, 0], ["Rh", "3c", 0, 0.5, 0.5], ["C", "1b", 0.5, 0.5, 0.5]], "relaxed_in": "r²SCAN", "starting_structure": "a calculated one from the Materials Project"}, "values": {"net_doping_per_cm3": [1e+18, 1e+19, 1e+20, 1e+21], "seebeck_coefficient_microvolt_per_K": {"300 K": [-6, -6, -6, 17], "600 K": [-11, -11, -10, 32], "900 K": [-6, -6, -3, 44]}, "seebeck_coefficient_with_scattering_by_density_of_states_microvolt_per_K": {"300 K": [8, 8, 9, -36], "600 K": [14, 14, 14, -24], "900 K": [13, 13, 12, -17]}, "conductivity_over_relaxation_time_1e18_per_ohm_m_s": {"300 K": [100, 100, 99, 92], "600 K": [100, 100, 99, 100], "900 K": [100, 100, 100, 110]}, "undoped_seebeck_coefficient_microvolt_per_K": {"300 K": -6, "600 K": -11, "900 K": -6}, "undoped_seebeck_coefficient_with_scattering_by_density_of_states_microvolt_per_K": {"300 K": 8, "600 K": 14, "900 K": 13}, "undoped_conductivity_over_relaxation_time_1e18_per_ohm_m_s": {"300 K": 100, "600 K": 100, "900 K": 100}, "undoped_carriers_of_each_sign_per_cm3": {"300 K": 6.7e+20, "600 K": 6.9e+20, "900 K": 7.4e+20}, "fermi_level_below_the_valence_band_top_eV": {"300 K": [1.28, 1.28, 1.3, 1.51], "600 K": [1.29, 1.29, 1.3, 1.48], "900 K": [1.29, 1.29, 1.31, 1.45]}, "conductivity_mass_in_electron_masses": {"300 K": [0.26, 0.26, 0.27, 0.32], "600 K": [0.27, 0.27, 0.27, 0.33], "900 K": [0.28, 0.28, 0.29, 0.35]}, "seebeck_mass_in_electron_masses": {"300 K": [0.23, 0.22, 0.21, 0.7], "600 K": [0.24, 0.24, 0.24, 0.81], "900 K": [0.35, 0.35, 0.38, 0.88]}, "highest_power_factor_over_relaxation_time_1e10_W_per_m_K2_s": {"300 K": 2.6, "600 K": 10, "900 K": 21}, "doping_at_that_power_factor_per_cm3": {"300 K": 1e+21, "600 K": 1e+21, "900 K": 1e+21}, "seebeck_coefficient_at_that_power_factor_microvolt_per_K": {"300 K": 17, "600 K": 32, "900 K": 44}, "overlap_of_these_bands_eV": 1.52}, "ground_state": {"method": "r²SCAN", "program": "our DFT code", "energy_above_hull_meV_per_atom": 17, "magnetic_order_without_4f_moments": "none"}, "notes_on_the_results": {"notes": ["The bands are r²SCAN's, corrected by a fit to HSE06's own levels at 58 k-points. Near the edges the fit misses a point that is left out of it by about 6 meV, on average.", "The bands have an overlap of 1.52 eV, against an overlap of 1.44 eV in r²SCAN. A narrow gap or an overlap can change much with the method, and these results with it. The 4f electrons of Dy are held in the core. That leaves out their moments, which would scatter the carriers, and their levels, which may lie in the gap and trap them.", "Within 0.3 eV of their top, the valence bands have maxima at R (one valley). Valleys with a barrier of under 15 meV between them count as one.", "These bands leave out spin–orbit coupling, which our DFT code can't give with the PAW files that we made to hold 4f in the core. It would change the coefficient wherever it splits or moves a band's edge. In VASP's r²SCAN, the bands have an overlap of 1.17 eV with it, and an overlap of 1.42 eV without.", "BoltzTraP2 interpolated the bands from 685 k-points that symmetry leaves distinct, and misses further points in and around the overlap by about 3 meV.", "If the real crystal has a gap, even HSE06 may leave it too narrow or closed, since the structure was relaxed without one, which can move the bonds that set it.", "The undoped crystal's own electrons and holes change the coefficient by 10 μV/K or more up to 10²⁰ per cm³ at 300 K, up to 10²⁰ at 600 K and up to 10²¹ at 900 K, and the second set's often at heavier doping and lower temperature too. Those values, of which some even have their sign reversed, hang on the overlap, and on giving electrons and holes the same relaxation time.", "The undoped values hang on the overlap, and the coefficient above all on the assumption that electrons and holes have the same relaxation time. At 300, 600 and 900 K the two sets disagree even in its sign, so the bands alone don't settle it.", "The highest power factor is sought among the dopings of 10¹⁷ to 10²¹ per cm³ that give the coefficient the carriers' own sign, and leave the Fermi level within 0.5 eV of the overlap. At 300, 600 and 900 K it is still rising at one of those limits. At 300, 600 and 900 K its coefficient is under 100 μV/K in size, so the carriers' own conduction of heat would leave a poor thermoelectric."]}, "run_times": {"this_property": ["Our DFT code, r²SCAN single point with band energies, 8 runs (5 atoms, 686 k-points): from 6 s (bands at 10 k-points) to 14 s (bands at 245 k-points) on 4 vCPUs (AMD EPYC), summing to 71 s.", "Gaussian-process model of a hybrid's correction to the bands, 3 runs: 1 to 2 s each on 4 vCPUs (Intel Xeon), summing to 5 s.", "Our DFT code, HSE06 single point with band energies, 2 runs (5 atoms, 5×5×5 k-mesh, light settings): 95 s (bands at 20 k-points) and 2.1 min (bands at 28 k-points) on 16 vCPUs (AMD EPYC).", "BoltzTraP2, band interpolation and Boltzmann transport (5 atoms, 9 bands, 685 irreducible k-points): 47 s on 4 vCPUs (Intel Xeon).", "BoltzTraP2, band interpolation and search for valleys (5 atoms, 9 bands, 685 irreducible k-points): 40 s on 4 vCPUs (Intel Xeon).", "Together these used 70 vCPU-minutes."]}}